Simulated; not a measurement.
{"formula": "ZnZrN2", "space_group": "P3m1", "property": "Seebeck coefficient against doping and temperature", "of": {"carriers": "electrons"}, "method": {"name": "Boltzmann equation at a constant relaxation time, on r²SCAN's bands with spin–orbit coupling", "program": "The DFT code and BoltzTraP2 26.3.1"}, "notes": ["BoltzTraP2 interpolated the bands from 404 k-points that symmetry leaves distinct, and misses further points near the edges by about 2 meV.", "Each mass is that of one parabolic band with as many electrons and the same conductivity or Seebeck coefficient.", "The values without an axis are for grains of all orientations side by side.", "While one sign of carrier conducts, the coefficient depends on how the relaxation time changes with energy, and not on its length. The second set of values has scattering in proportion to the density of states, which in doped crystals missed measurements by more, nearly always falling short, and sometimes had the wrong sign.", "Doping only moves the Fermi level in the static crystal's bands, which is crude at 10²¹ per cm³. Phonon drag and polarons are left out, and whether the crystal can be so doped or so heated isn't calculated.", "The remaining notes are on the crystal's structure and ground state.", "The gap in r²SCAN is typically 20 to 30% too narrow, by our tests."], "caution": "Some of these results are doubtful; see the notes after them.", "structure": {"cell": {"a": 3.279, "c": 5.274}, "sites": [["Zn", "1a", 0, 0, 0], ["Zr", "1b", "1/3", "2/3", 0.4479], ["N", "1a", 0, 0, 0.6332], ["N", "1c", "2/3", "1/3", 0.1898]], "relaxed_in": "r²SCAN", "starting_structure": "a calculated one from the Materials Project"}, "values": {"net_doping_per_cm3": [1e+18, 1e+19, 1e+20, 1e+21], "seebeck_coefficient_microvolt_per_K": {"300 K": [-759, -560, -362, -166], "600 K": [-817, -619, -420, -222], "900 K": [-848, -650, -452, -253]}, "seebeck_coefficient_with_scattering_by_density_of_states_microvolt_per_K": {"300 K": [-742, -544, -347, -159], "600 K": [-808, -610, -411, -214], "900 K": [-838, -640, -441, -242]}, "seebeck_coefficient_by_axis_microvolt_per_K": {"a": {"300 K": [-757, -559, -361, -165], "600 K": [-816, -618, -419, -221], "900 K": [-848, -650, -451, -252]}, "c": {"300 K": [-794, -596, -396, -190], "600 K": [-835, -636, -437, -235], "900 K": [-858, -660, -461, -261]}}, "conductivity_over_relaxation_time_1e18_per_ohm_m_s": {"300 K": [0.02, 0.2, 2.0, 20], "600 K": [0.02, 0.2, 2.0, 20], "900 K": [0.019, 0.19, 1.9, 19]}, "conductivity_over_relaxation_time_by_axis_1e18_per_ohm_m_s": {"a": {"300 K": [0.029, 0.29, 2.9, 29], "600 K": [0.028, 0.28, 2.8, 28], "900 K": [0.027, 0.27, 2.7, 27]}, "c": {"300 K": [0.0023, 0.023, 0.23, 2.7], "600 K": [0.0028, 0.028, 0.28, 2.9], "900 K": [0.0028, 0.028, 0.28, 2.8]}}, "fermi_level_above_the_conduction_band_bottom_eV": {"300 K": [-0.17, -0.11, -0.05, 0.03], "600 K": [-0.38, -0.26, -0.14, -0.01], "900 K": [-0.61, -0.43, -0.25, -0.06]}, "conductivity_mass_in_electron_masses": {"300 K": [1.4, 1.4, 1.4, 1.4], "600 K": [1.4, 1.4, 1.4, 1.4], "900 K": [1.5, 1.5, 1.5, 1.5]}, "seebeck_mass_in_electron_masses": {"300 K": [7.8, 7.8, 7.7, 7.1], "600 K": [6.1, 6.1, 6.1, 5.8], "900 K": [5.2, 5.2, 5.2, 5.0]}, "highest_power_factor_over_relaxation_time_1e10_W_per_m_K2_s": {"300 K": 56, "600 K": 97, "900 K": 120}, "doping_at_that_power_factor_per_cm3": {"300 K": 1e+21, "600 K": 1e+21, "900 K": 1e+21}, "seebeck_coefficient_at_that_power_factor_microvolt_per_K": {"300 K": -166, "600 K": -222, "900 K": -253}, "gap_of_these_bands_eV": 2.47}, "ground_state": {"method": "r²SCAN", "program": "dft", "energy_above_hull_meV_per_atom": 0, "magnetic_order": "none"}, "notes_on_the_results": {"notes": ["The bands have a gap of 2.47 eV, against a gap of 2.48 eV without spin–orbit coupling.", "Within 0.3 eV of their bottom, the conduction bands have minima at L (3 valleys). Valleys with a barrier of under 15 meV between them count as one.", "The highest power factor is sought among the dopings of 10¹⁷ to 10²¹ per cm³ that give the coefficient the carriers' own sign, and leave the Fermi level within 0.5 eV of the gap. At 300, 600 and 900 K it is still rising at one of those limits."], "on_the_method": {"known_error": "In our only tests with gaps over 1 eV in r²SCAN, on three oxides and TiCoSb, whose gaps reach 2.2 eV, it fell short of all 14 measured coefficients, typically by a third."}}, "run_times": {"this_property": ["r²SCAN+SOC single point with band energies, 2 runs (4 atoms, 240 k-points): 16 s (bands at 91 k-points) and 17 s (bands at 94 k-points) on 4 vCPUs (AMD EPYC).", "r²SCAN+SOC single point with band energies (4 atoms, 240 k-points, bands at 259 k-points): 10 s on 16 vCPUs (AMD EPYC).", "BoltzTraP2, band interpolation and Boltzmann transport (4 atoms, 12 bands, 404 irreducible k-points): 18 s on 4 vCPUs (Intel Xeon).", "BoltzTraP2, band interpolation and search for valleys (4 atoms, 12 bands, 404 irreducible k-points): 9 s on 4 vCPUs (Intel Xeon).", "Together these used 6.7 vCPU-minutes."]}}